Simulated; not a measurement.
{"formula": "Mn5ON4", "space_group": "Immm", "property": "vacancy", "of": {"defect": "N vacancy", "site": ["N", "4j", 0.5, 0, 0.2968], "charge": 0}, "method": {"name": "r²SCAN supercell, relaxed in a fixed cell", "program": "dft", "known_error": "In 25 pure metals the vacancy's energy was 0.3 eV from the measured one on average and up to 1.1 eV off; no alloy or metallic compound was checked, and of magnetic compounds only two oxides, whose O vacancies were 0.3 and 0.9 eV too high."}, "notes": ["It is in an antiferromagnetic supercell of 100 atoms that repeats every 10.0 Å.", "In the compound the chemical potential of N is at most its element's, and wherever it is lower, the vacancy costs less by as much.", "An element's sites are numbered in the order in which the structure lists them.", "The remaining notes are on the crystal's structure and ground state.", "r²SCAN can give a metal moments that are too large, or that the real one lacks, and can choose the wrong order.", "r²SCAN's large moments on Mn made several metals' volumes over 5% too large in our tests."], "caution": "The crystal's structure or ground state is in some doubt; see the notes after the results.", "values": {"formation_energy_with_its_atom_put_in_its_element_eV": 0.84, "the_same_with_no_atom_moved_eV": 1.02, "element_as": "N₂ molecules", "change_of_net_moment_muB": 0.2}, "structure": {"cell": {"a": 2.98, "b": 4.256, "c": 14.968}, "sites": [["Mn", "2a", 0, 0, 0], ["Mn", "4i", 0, 0, 0.199], ["Mn", "4i", 0, 0, 0.3925], ["O", "2d", 0.5, 0, 0.5], ["N", "4j", 0.5, 0, 0.1016], ["N", "4j", 0.5, 0, 0.2968]], "relaxed_in": "r²SCAN", "starting_structure": "a guess, made by putting other elements into another crystal's structure, and relaxing or resizing it with learned potentials"}, "ground_state": {"method": "r²SCAN", "program": "dft", "energy_above_hull_meV_per_atom": 25, "magnetic_order": "antiferromagnetic"}, "notes_on_the_results": {"notes": ["Of the sites that DFT relaxed, the cheapest is N2.", "Relaxing moves the nearest atoms: 6 Mn by 0.01 Å outwards on average.", "A learned potential (PET-OMat) gave DFT its first guesses, and found no other low minimum by pushing the atoms around this vacancy. Also relaxed: N1, 0.21 eV higher (its largest move is O's 0.07 Å). That comparison is only on the relaxation's coarser k-points.", "The remaining notes are on the crystal's structure and ground state.", "In its magnetic order, a distortion strains the crystal by up to 0.6% and shifts atoms by up to 0.02 Å, which is averaged out in the structure that is given."]}, "run_times": {"this_property": ["The learned potential PET-OMat, relaxations of a supercell with a vacancy (99 atoms, 2 defect positions): 58 s on 16 vCPUs (AMD EPYC).", "r²SCAN relaxation in a fixed cell, 3 runs (3×3×3 k-mesh, spin-polarised, 5 steps): from 4.5 min (100 atoms) to 5.8 min (99 atoms) on 16 vCPUs, summing to 15 min.", "r²SCAN single point, 4 runs (spin-polarised): from 11 s (20 atoms, 135 k-points) to 3.4 min (99 atoms, 3×3×3 k-mesh) on 16 vCPUs, summing to 7.8 min.", "r²SCAN single point (99 atoms, 180 k-points, spin-polarised): 15 min on 32 vCPUs (Intel Xeon).", "Together these used 14 vCPU-hours.", "Its runs, timed or not, include those on the perfect crystal, but not any shared ones behind its element's energy."]}}